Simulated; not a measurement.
{"formula": "KNaCeBr6", "space_group": "P4_2nm", "property": "Bader charges", "method": {"name": "r²SCAN+rVV10, with Bader's analysis of the density", "program": "our DFT code", "known_error": "In our tests on over 100 crystals, our DFT code's and VASP's mean charges of an element differed by 0.01 e in the median, and by about 0.3 e at most, in perchlorates, where our DFT code's match a calculation with all the electrons."}, "notes": ["A Bader charge is not an oxidation state: in a salt it's usually smaller, and in an alloy it also counts how the atoms share the space.", "Our own script averages the atoms' charges, and gives any maximum of the density on a bond between two like atoms of a non-metal or metalloid to those atoms.", "The remaining notes are on the crystal's structure and ground state.", "r²SCAN leaves the 4f electron of trivalent Ce at the Fermi level, which can make an insulator a metal. A partly filled 4f shell has several states in r²SCAN, and a calculation can end in one that is up to 0.1 eV per atom above the lowest.", "The gap of a halide in r²SCAN+rVV10 is typically 25 to 35% too narrow, by our tests."], "caution": "The crystal's structure or ground state is in some doubt; see the notes after the results.", "values": {"mean_charges_e": {"K": 0.85, "Na": 0.88, "Ce": 2.07, "Br": -0.63}, "mean_basin_volumes_Å3": {"K": 21.3, "Na": 9.9, "Ce": 18.8, "Br": 44.1}}, "structure": {"cell": {"a": 7.007, "c": 13.28}, "sites": [["K", "2a", 0, 0, 0], ["Na", "2a", 0, 0, 0.3315], ["Ce", "2a", 0, 0, 0.6647], ["Br", "4c", 0.1839, 0.1839, 0.5056], ["Br", "4c", 0.2027, 0.2027, 0.81], ["Br", "4c", 0.2194, 0.2194, 0.1769]], "relaxed_in": "r²SCAN+rVV10", "starting_structure": "a calculated one from the Alexandria database"}, "ground_state": {"method": "r²SCAN+rVV10", "program": "our DFT code", "energy_above_hull_meV_per_atom": 41, "magnetic_order": "none"}, "notes_on_the_results": {"notes": ["The basins leave out 4% of the cell, where the density is under 0.001 electrons per bohr³.", "The remaining notes are on the crystal's structure and ground state.", "Its Ce comes out tetravalent, with no moment, which is doubtful in a compound without N, O, F or Cl: in our tests Ce was trivalent in all 30 such compounds that had a gap and a measured structure, though most of their formulas ask for that. So the real crystal, if it exists, may have moments on Ce, and then a narrower gap or none, whatever the method's usual error."]}, "run_times": {"this_property": ["Our DFT code, r²SCAN+rVV10 single point with Bader charges (18 atoms, 64 k-points): 2.9 min on 4 vCPUs (Intel Xeon)."]}}